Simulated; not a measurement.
{"formula": "Na3Y2TiTe6", "space_group": "C2/m", "property": "electric field gradients and quadrupole couplings", "method": {"name": "r²SCAN+rVV10", "program": "dft", "known_error": "In our tests on 74 crystals, none a known magnet or with a U, 83 quadrupole couplings lay typically 10% from the measured ones, but small ones can be far off, and in four salts with nearly degenerate d orbitals Fe's Mössbauer splittings were mostly 1.6 to 3 times too large."}, "notes": ["The gradients are for atoms at rest. Vzz is the tensor's principal value of largest size. A coupling is the size of eQVzz/h, for the isotope's tabulated quadrupole moment Q (Stone, IAEA, INDC(NDS)-0833, 2021). A site's number counts its element's sites in the structure's order.", "Spin–orbit coupling is left out, which can move the gradients at and beside Te. In our tests it moved some heavy elements' by next to nothing, and Bi's in Bi₂Se₃ by over half.", "The gradients are those of the magnetic state, whose order, uneven filling of the orbitals or slight distortion can give a site a gradient or an asymmetry that the structure's symmetry forbids. Where it makes a site's atoms differ, the largest is given. An NQR line leaves out the hyperfine field of that order, which would split it.", "The remaining notes are on the crystal's structure and ground state.", "Without a U, the gap in r²SCAN+rVV10 of a compound with moments on an open d shell can be several times too narrow.", "r²SCAN+rVV10 can choose the wrong magnetic order, or give one to a crystal that really has none."], "values": {"sites": {"Na1": {"Vzz_1e21_V_per_m2": 0.53, "asymmetry": 0.37, "Vzz_axis": "towards a neighbouring Te", "isotope": "23Na", "quadrupole_coupling_size_MHz": 1.33, "highest_NQR_line_MHz": 0.679}, "Na2": {"Vzz_1e21_V_per_m2": -0.23, "asymmetry": 0.14, "Vzz_axis": "towards a neighbouring Te", "isotope": "23Na", "quadrupole_coupling_size_MHz": 0.566, "highest_NQR_line_MHz": 0.284}, "Y": {"Vzz_1e21_V_per_m2": -0.33, "asymmetry": 0.19}, "Ti": {"Vzz_1e21_V_per_m2": 6.64, "asymmetry": 0.3, "isotope": "49Ti", "quadrupole_coupling_size_MHz": 39.7, "highest_NQR_line_MHz": 8.42}, "Te1": {"Vzz_1e21_V_per_m2": 8.1, "asymmetry": 0.02}, "Te2": {"Vzz_1e21_V_per_m2": 7.72, "asymmetry": 0.36}}}, "structure": {"cell": {"a": 7.449, "b": 12.923, "c": 7.818, "beta": 108.38}, "sites": [["Na", "2a", 0, 0, 0], ["Na", "4g", 0, 0.3273, 0], ["Y", "4h", 0, 0.1679, 0.5], ["Ti", "2d", 0, 0.5, 0.5], ["Te", "4i", 0.2627, 0, 0.7262], ["Te", "8j", 0.2359, 0.3418, 0.7301]], "relaxed_in": "r²SCAN+rVV10", "starting_structure": "a calculated one from the Alexandria database"}, "ground_state": {"method": "r²SCAN+rVV10", "program": "dft", "energy_above_hull_meV_per_atom": 22, "magnetic_order": "antiferromagnetic"}, "notes_on_the_results": {"notes": ["The remaining notes are on the crystal's structure and ground state.", "Against the structure on which the magnetic orders were first compared, the lowest one's relaxation shifts atoms by up to 0.05 Å."]}, "run_times": {"this_property": ["r²SCAN+rVV10 single point with electric field gradients (24 atoms, 60 k-points, spin-polarised): 3.9 min on 16 vCPUs (Intel Xeon)."]}}